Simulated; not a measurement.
{"formula": "Cs3SbS4", "space_group": "Pnma", "property": "large polarons", "method": {"name": "r²SCAN+rVV10, by Fröhlich's model and Feynman's solution of it, from the band masses, the Born charges and the vibrations at Γ, with the response to a field in r²SCAN", "program": "dft", "known_error": "In our tests on six simple semiconductors and halides, the electrons' coupling lay within 20% of the value that follows from measurements in five (listed by Devreese, arXiv:cond-mat/0004497) and was half of it in CuCl (whose measured phonon we took from memory), and holes, edges of d or f bands and compounds of Pb, Bi or Po weren't tested."}, "notes": ["Spin–orbit coupling is left out. Where an edge is made of the levels of Sb, other than s levels, it can change that carrier's mass severalfold, and the other values change with the mass.", "Masses are in electron masses, at the polar phonons' energy from each band edge, and α is the Fröhlich coupling. The model leaves out short-range forces, which can trap a carrier whatever its α.", "The remaining notes are on the crystal's structure and ground state.", "The gap in r²SCAN+rVV10 is typically 20 to 30% too narrow, by our tests."], "caution": "Some of these results are doubtful; see the notes after them.", "structure": {"cell": {"a": 9.886, "b": 11.59, "c": 9.983}, "sites": [["Cs", "4c", 0.1503, 0.25, 0.0889], ["Cs", "8d", 0.0461, 0.5403, 0.2973], ["Sb", "4c", 0.2253, 0.25, 0.5208], ["S", "4c", 0.0081, 0.25, 0.4247], ["S", "4c", 0.2026, 0.25, 0.7541], ["S", "8d", 0.1606, 0.5823, 0.9572]], "relaxed_in": "r²SCAN+rVV10", "starting_structure": "a measured one from the Crystallography Open Database"}, "values": {"electron_frohlich_coupling": null, "electron_polaron_binding_meV": null, "electron_polaron_mass_m_e": null, "hole_frohlich_coupling": null, "hole_polaron_binding_meV": null, "hole_polaron_mass_m_e": null, "mean_longitudinal_polar_phonon_meV": null}, "ground_state": {"method": "r²SCAN+rVV10", "program": "dft", "energy_above_hull_meV_per_atom": 0, "magnetic_order": "none"}, "notes_on_the_results": {"notes": ["A polar vibration is so soft that the coupling depends on small errors in the forces. The lowest polar one lies at 33 cm⁻¹, and its kinetic energy is 64% Cs, 20% Sb and 16% S. Adding (2.5 meV)² to the square of each vibration's energy changes the coupling by more than our limit of 8%.", "ε∞ is 3.57 and ε₀ is 7.23, and 1/ε∞ − 1/ε₀, as a mean over directions, is 0.141. The longitudinal polar modes that screen most lie between 6 and 49 meV. One mean stands for them only roughly. Of all this, only ε∞ counts as a value.", "Electrons, at Γ: the conductivity mass is 0.68, and α uses ⟨√m⟩² = 0.70. Summed over the polar modes, α is 3.49, and with a mean phonon of 17 meV the length √(ħ/2mω) is 17.8 Å. The polaron is bound by 63.5 meV, and its mass is 1.6. None of these numbers for the electrons counts as a value, since they rest on that soft vibration.", "Holes, at Γ: the conductivity mass is 3.3, and α uses ⟨√m⟩² = 3.6. Summed over the polar modes, α is 7.95, and with a mean phonon of 17 meV the length √(ħ/2mω) is 7.8 Å. The polaron is bound by 166 meV, and its mass is 190. With the band's anisotropy, the coupling is taken to add to the polaron's mass as α = 8.82 would in a round band. By direction and band, the masses run from about 2.5 to 8.8 or more, so one mass stands for them only roughly. The polaron's binding and mass are unsure, since so strongly coupled a carrier may well trap itself and hop, which a large polaron's model doesn't describe. None of these numbers for the holes counts as a value, since they rest on that soft vibration.", "The remaining notes are on the crystal's structure and ground state.", "Learned potentials relaxed some other structures of this formula and put them higher, and DFT didn't calculate them, so one may still be lower."]}, "run_times": {"this_property": ["r²SCAN+rVV10 finite-difference Γ-point phonons with their ground state (32 atoms, 3×3×3 k-mesh): 7.0 min on 16 vCPUs (Intel Xeon).", "r²SCAN DFPT permittivity and Born charges with their ground state (32 atoms, 3×3×3 k-mesh, further k-points of its own for the field's response): 44 s on 16 vCPUs (AMD EPYC).", "r²SCAN+rVV10 single point with band energies (32 atoms, 8 k-points, bands at 56 k-points): 37 s on 16 vCPUs (Intel Xeon).", "Together these used 2.2 vCPU-hours."]}}